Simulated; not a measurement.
{"formula": "LiInI4", "space_group": "P2_1/c", "property": "relaxed structure and formation energy", "method": {"name": "r²SCAN+rVV10", "program": "our DFT code"}, "notes": ["A learned potential took the relaxation's first steps, and DFT finished it. No distortion of lower symmetry was looked for, except any that an order of spins or orbitals brings, so the crystal may be unstable against one.", "The values with spin–orbit coupling rest on a further run, with no atom moved. All the others leave it out. In our tests on six compounds, our DFT code and VASP differed by 0.01 eV per atom on average in the coupling's effect on the formation energy.", "The hull is built from a list of measured and predicted phases of these elements, in the same method. Most of those were relaxed by a learned potential and then loosely by DFT, which in a few left the potential's cell as it was.", "A label such as I1 counts that element's sites, in the structure's order.", "The formation energy is relative to bcc Li, fcc In and solid I₂.", "The gap of a halide in r²SCAN+rVV10 is typically 25 to 35% too narrow, by our tests.", "With spin–orbit coupling a gap in r²SCAN+rVV10 is usually too narrow, so it needn't be nearer the real one than the gap without."], "caution": "Some of these results are doubtful; see the notes after them.", "values": {"formation_energy_eV_per_atom": -0.865, "energy_above_hull_meV_per_atom": 0, "cohesive_energy_eV_per_atom": 2.55, "band_gap_eV": 2.64, "gap_is_direct": true, "least_direct_gap_eV": 2.64, "density_g_per_cm3": 4.61, "volume_Å3_per_atom": 37.79, "magnetic_order": "none", "formation_energy_with_spin_orbit_eV_per_atom": -0.854, "band_gap_with_spin_orbit_eV": 2.36, "least_direct_gap_with_spin_orbit_eV": 2.36, "dimensions_of_bonding": 3, "is_polar": false, "nearest_neighbours_Å": {"In–I": 2.71, "Li–I": 2.89}, "neighbours": {"Li": "6 I at 2.89 to 3.13 Å [LiI₆ octahedron, angles 83 to 97°]", "In": "4 I at 2.71 to 2.77 Å [InI₄ tetrahedron, angles 101 to 116°]", "I1": "1 In at 2.76 Å and 2 Li at 3.06 and 3.13 Å", "I2": "1 In at 2.77 Å and 2 Li at 3.07 Å", "I3": "1 In at 2.72 Å and 1 Li at 2.89 Å", "I4": "1 In at 2.71 Å and 1 Li at 2.94 Å"}, "shortest_distances_of_other_pairs_Å": {"Li–In": 3.74}, "lowest_mixture_of_other_formulas": [{"formula": "InI3", "space_group": "C2/m", "share_of_atoms": 0.667, "formation_energy_eV_per_atom": -0.614, "structure_is_by_analogy": true}, {"formula": "LiI", "space_group": "Fm-3m", "share_of_atoms": 0.333, "formation_energy_eV_per_atom": -1.365, "structure_is_from": "the Materials Project"}], "energy_above_that_mixture_meV_per_atom": -1}, "measured": ["Measured at an unlisted temperature: a = 8.389 Å, b = 7.512 Å, c = 15.267 Å and β = 92.67° (Burnus and Meyer, Zeitschrift für anorganische und allgemeine Chemie 602, 31, 1991; COD 1535704). The relaxed volume is 5.6% smaller. In the measured cell, the relaxed fractional coordinates put every atom within 0.11 Å of its measured place.", "Measured: volume 40.04 Å³/atom (diffraction)."], "structure": {"cell": {"a": 8.254, "b": 7.372, "c": 14.922, "beta": 92.67}, "sites": [["Li", "4e", 0.141, 0.0133, 0.3759], ["In", "4e", 0.3055, 0.1728, 0.6003], ["I", "4e", 0.0557, 0.1708, 0.1898], ["I", "4e", 0.1797, 0.6675, 0.0612], ["I", "4e", 0.3191, 0.169, 0.9359], ["I", "4e", 0.4134, 0.68, 0.7985]], "relaxed_in": "r²SCAN+rVV10", "before_relaxation": {"source": "a measured one from the Crystallography Open Database", "space_group": "P2_1/c", "cell": {"a": 8.389, "b": 7.512, "c": 15.267, "beta": 92.67}, "sites": [["Li", "4e", 0.147, 0.0093, 0.3724], ["In", "4e", 0.3017, 0.1771, 0.5998], ["I", "4e", 0.0571, 0.168, 0.1865], ["I", "4e", 0.1847, 0.6591, 0.0651], ["I", "4e", 0.3173, 0.1709, 0.9394], ["I", "4e", 0.4225, 0.689, 0.8002]]}}, "notes_on_the_results": {"notes": ["Its volume ends 6% smaller than in the measured structure from which it began, which is beyond the usual error.", "Through its 6 I, Li shares edges with 1 Li and 2 In, and corners with 2 Li (Li–I–Li 133°) and 2 In. Through its 4 I, In shares edges with 2 Li, and corners with 2 Li.", "Another structure of this formula, one from Alexandria in space group P-42c, lies 5 meV per atom above the crystal, which counts as a tie, and its volume is about 7% larger.", "No moments survive from a start with parallel spins.", "The band gap is direct, at Γ.", "Its band edges weren't searched for again with spin–orbit coupling, so its gap with that may be too wide."], "on_the_method": {"known_error": "On compounds with a large volume per atom in our tests, it missed measured formation enthalpies by 0.06 eV per atom and volumes by 1.7% on average. Its competing phases and elements may have used any of our builds. Put on one zero, their energies agreed within 0.13 meV per atom in nine of ten, but about one magnetic run in fifty ended in another state."}}, "run_times": {"relaxation_and_ground_state": ["Our DFT code, r²SCAN+rVV10 single point (24 atoms, 12 k-points, spin-polarised): 19 s on 16 vCPUs (AMD EPYC).", "Our DFT code, r²SCAN+rVV10 single point (24 atoms, 8 k-points): 17 s on 4 vCPUs (AMD EPYC).", "Our DFT code, r²SCAN+rVV10 relaxation, 2 runs (24 atoms): 23 s (48 k-points, 2 steps) and 26 s (12 k-points, 7 steps) on 16 vCPUs (AMD EPYC).", "Our DFT code, r²SCAN+rVV10 single point with band energies, 2 runs (24 atoms, 12 k-points): 13 s (bands at 5 k-points) and 28 s (bands at 43 k-points) on 16 vCPUs (AMD EPYC).", "Our DFT code, r²SCAN+rVV10+SOC single point with band energies (24 atoms, 8 k-points, bands at 11 k-points): 33 s on 16 vCPUs (AMD EPYC).", "Together these used 39 vCPU-minutes."]}}